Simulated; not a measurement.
{"formula": "Ca2CdBiSb", "space_group": "Cmc2_1", "property": "effective masses", "method": {"name": "r²SCAN+rVV10 without spin–orbit coupling or phonons, as the bare bands' conductivity masses, averaged over each edge's carriers at 300 K", "program": "The DFT code and BoltzTraP2 26.3.1", "known_error": "In our tests on two lead chalcogenides, of whose gaps spin–orbit coupling takes much, masses without it were about four times the measured ones or more."}, "notes": ["A carrier's mass is the harmonic mean over directions.", "The distance to the next band is the least at one k-point, among the states within 0.1 eV of the edge.", "Coordinates of k are in the reciprocal axes of the conventional cell.", "The remaining notes are on the crystal's structure and ground state.", "Without spin–orbit coupling, the gap in r²SCAN+rVV10 of a compound of Pb, Bi or Po can be far wider than the real one, as it is in PbTe and Bi₂Te₃.", "With spin–orbit coupling a gap in r²SCAN+rVV10 is usually too narrow, so it needn't be nearer the real one than the gap without."], "caution": "Some of these results are doubtful; see the notes after them.", "values": {"electron_mass_mₑ": 0.32, "electron_masses_by_direction_mₑ": {"along a": 0.13, "along c": 0.88, "along b": 1.2}, "electron_density_of_states_mass_mₑ": 0.52, "effective_density_of_conduction_states_at_300_K_per_cm3": 9.5e+18, "conduction_bottom_at": "zone-boundary point k = (0, 1, 0)", "distance_to_the_next_conduction_band_eV": 0.3, "hole_mass_mₑ": 0.19, "hole_masses_by_direction_mₑ": {"along c": 0.093, "along b": 0.38, "along a": 0.51}, "hole_density_of_states_mass_mₑ": 0.25, "effective_density_of_valence_states_at_300_K_per_cm3": 3.2e+18, "valence_top_at": "Γ", "distance_to_the_next_valence_band_eV": 0.13}, "structure": {"cell": {"a": 4.665, "b": 17.66, "c": 7.269}, "sites": [["Ca", "4a", 0, 0.0205, 0], ["Ca", "4a", 0, 0.1947, 0.3045], ["Cd", "4a", 0, 0.4025, 0.1709], ["Bi", "4a", 0, 0.1799, 0.7941], ["Sb", "4a", 0, 0.4335, 0.7787]], "relaxed_in": "r²SCAN+rVV10", "starting_structure": "a calculated one from the Open Quantum Materials Database"}, "ground_state": {"method": "r²SCAN+rVV10", "program": "dft", "energy_above_hull_meV_per_atom": 0, "magnetic_order": "none"}, "notes_on_the_results": {"notes": ["Spin–orbit coupling, which is left out, takes much of HSE06's gap, so the real masses may be far from these, and even several times lighter.", "Spin–orbit coupling may invert these bands, which would make these masses false."]}, "run_times": {"this_property": ["r²SCAN+rVV10 single point with band energies, 6 runs (10 atoms, 120 k-points): from 8 s (bands at 40 k-points) to 42 s (bands at 111 k-points) on 16 vCPUs, summing to 2.5 min.", "BoltzTraP2, band interpolation and Boltzmann transport (10 atoms, 5 bands, 585 irreducible k-points): 18 s on 4 vCPUs (AMD EPYC).", "Together these used 42 vCPU-minutes."]}}